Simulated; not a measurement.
{"formula": "RbSc3F10", "space_group": "Pmma", "property": "surface energy and band edges", "of": {"face": "(0 1 0)", "termination": "half a plane of RbF2, with F at 1.66 Å beneath it as cut"}, "method": {"name": "r²SCAN on a slab", "program": "dft"}, "notes": ["The cut leaves half of one plane on each side, and a face that ends in a whole plane can have very different values.", "The cut breaks 26.8 Rb–F (2.87 to 3.51 Å) and 7.6 Sc–F (2.11 Å) bonds per nm², for the two new faces together.", "The slab is bare and stoichiometric. A learned potential (PET-OMat) chose its cut and starting positions, from which r²SCAN relaxed it.", "The remaining notes are on the crystal's structure and ground state.", "The gap of a halide in r²SCAN is typically 25 to 35% too narrow, by our tests."], "caution": "Some of these results are doubtful; see the notes after them.", "values": {"surface_energy_J_per_m2": null, "ionisation_energy_eV": null, "electron_affinity_eV": null}, "structure": {"cell": {"a": 7.921, "b": 7.587, "c": 6.605}, "sites": [["Rb", "2e", 0.25, 0, 0.0145], ["Sc", "2b", 0, 0.5, 0], ["Sc", "4h", 0, 0.2299, 0.5], ["F", "2d", 0, 0.5, 0.5], ["F", "2f", 0.25, 0.5, 0.0745], ["F", "4i", 0.0215, 0, 0.677], ["F", "4k", 0.25, 0.2193, 0.4381], ["F", "8l", 0.0467, 0.3044, 0.8024]], "relaxed_in": "r²SCAN", "starting_structure": "a calculated one from the Materials Cloud three-dimensional crystals database, as copied in the data set Massive Atomic Diversity", "slab": {"atoms": 56, "thickness_A": 15.2, "surface_cell": {"a": 6.61, "b": 7.92, "gamma": 90.0}}}, "ground_state": {"method": "r²SCAN", "program": "dft", "energy_above_hull_meV_per_atom": 2, "magnetic_order": "none"}, "notes_on_the_results": {"notes": ["More than 3.5 Å below the face, neighbouring atoms move 0.5 Å against each other as the slab relaxes, so it may no longer be a piece of this crystal. So its figures are unreliable, and none is given as a value."], "on_the_method": {"known_error": "None applies, since it gives no value."}}, "run_times": {"this_property": ["The learned potential PET-OMat, first guess at the structure, which DFT may not use (28 atoms): 15 s on 4 vCPUs (AMD EPYC).", "The learned potential PET-OMat, screening and relaxations of candidate slabs, 3 runs (at most 128 atoms): from 2.9 min (1 face) to 12 min (12 faces) on 16 vCPUs (AMD EPYC), summing to 18 min.", "r²SCAN relaxation in a fixed cell, 6 runs (cell with vacuum): from 25 s (56 atoms, 9 k-points, 8 steps) to 4.0 min (140 atoms, 6 k-points, 10 steps) on 16 vCPUs, summing to 10 min.", "r²SCAN single point, 7 runs (cell with vacuum): from 16 s (56 atoms, 12 k-points) to 2.3 min (140 atoms, 6 k-points) on 16 vCPUs (Intel Xeon), summing to 7.6 min.", "r²SCAN single point, 4 runs: from 32 s (28 atoms, 30 k-points) to 51 s (28 atoms, 48 k-points) on 4 vCPUs (Intel Xeon), summing to 2.6 min.", "r²SCAN single point with band energies, 2 runs (cell with vacuum): 43 s (84 atoms, 9 k-points, bands at 16 k-points) and 4.3 min (140 atoms, 6 k-points, bands at 14 k-points) on 16 vCPUs.", "r²SCAN single point with band energies, 2 runs (28 atoms, bands at 1 k-point): 17 s (16 k-points) and 28 s (3×3×3 k-mesh) on 4 vCPUs (Intel Xeon).", "HSE06 single point with band energies (28 atoms, 3×3×3 k-mesh, bands at 2 k-points): 30 s on 16 vCPUs (Intel Xeon).", "HSE06 single point (56 atoms, 4 k-points, cell with vacuum): 1.8 min on 16 vCPUs (Intel Xeon).", "Together these used 12 vCPU-hours.", "These runs were for 4 cuts of its faces together."]}}